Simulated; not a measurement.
{"fragment": "SiCl3I", "formula": "SiCl3I", "face": "Ti₅Si₃(0001)", "about": "Part of a network of reactions for the thermal atomic layer deposition of Ti5Si3 on itself. The slab was cut from the crystal at rev-vdW-DF2's lattice (a = 7.444, c = 5.105 Å), and is 7.7 Å thick, with its lowest 53% of atoms held and Si and Ti outermost. In rev-vdW-DF2 it had the lowest surface energy of 13 endings of 3 low-index faces that aren't polar, each in its smallest cell, at chemical potentials midway between those of the film's equilibria with its two neighbouring solids. It's a magnet in rev-vdW-DF2, with up to 0.3 μB on an atom, and the learned potentials that proposed its structures take no spin. In rev-vdW-DF2's tests of this slab with Cl, CO and an adatom, a finer k-mesh than the energies' moved an energy of adsorption by up to 0.005 eV (0.2%), and more held layers by 0.08 eV (3.8%), where the percentages are of those energies' mean size. The moments lie in the slab's held underside, and the calculated crystal has none. They vary by a few μB a cell with the method and the k-mesh, at little cost in energy. r²SCAN+rVV10 would make the clean slab a stronger magnet, and 10 meV an atom lower than without spin, but that state isn't used.", "method": "Plane-wave PAW DFT. rev-vdW-DF2 made the structures and vibrations, from starts that learned potentials proposed, and r²SCAN+rVV10, optB88-vdW and RPBE are single points on those structures. optB88-vdW is close kin to rev-vdW-DF2, so their agreement shows little, and RPBE has no dispersion, so it binds large fragments too weakly. A star marks what is adsorbed. Each fragment is alone in its cell on a clean face, where a film that grows is crowded and rough. Energies are electronic, with no zero-point energy unless they say so. The slab is Ti54Si36, with its lowest 48 atoms held, in a cell of 1.44 nm² by 25 Å, with a dipole correction. Its k-mesh is 2×2 shifted for structures and 3×3 shifted for energies, which are extrapolated from a Gaussian smearing of 0.2 eV. Each energy had a search for lower electronic states. rev-vdW-DF2's also tested for a magnet, and the other methods have spin only where it found one. Free molecules and solids were relaxed in rev-vdW-DF2 too, in cells and meshes of their own, and each method has one cutoff for them and the slab. Atoms count as bonded within 1.22 times the sum of their covalent radii plus 0.1 Å, and hollows of different stacking aren't told apart. Wavenumbers are with the slab held still, so by the reduced mass the stretch of a bond to one of its atoms is too low, by up to about half where that atom is much the lighter.", "search": "The learned potential PET-MAD relaxed 112 starts, which were made by bringing the free molecule down onto the face, and as that could put its centre on the slab, 72 more that were docked. It then tried 96 changes to the lowest. Another learned potential relaxed 144 more starts. DFT relaxed 3 of the proposed structures.", "known_errors": ["Against 9 binding energies of H, O and small molecules on Ru, Rh and Ir, derived from measurements, the mean absolute error was 0.33 eV (29% of the mean size) in rev-vdW-DF2, 0.49 (43%) in r²SCAN+rVV10, 0.33 (29%) in optB88-vdW and 0.29 (25%) in RPBE. In rev-vdW-DF2, all of them were too strong. RPBE's error is mostly that of NH₃ and two alkanes, which it binds too weakly or not at all. In rev-vdW-DF2, 7 differences between them of over 0.2 eV (0.61 on average) were 25% off, and 100% had the right sign. So rev-vdW-DF2 missed our pass mark (0.2 eV and 25%, with differences under 50% off and 85% right in sign). Trends between faces are barely tested. No measured case had a halogen, a precursor or a large ligand, or was on Mo or a compound.", "A random 75 early fragments were searched again, about three times as hard and from another seed. In rev-vdW-DF2 that found a state over 0.1 eV lower (3% of a mean formation energy) in 6 of them, by at most 0.8 eV. The larger ones among them had had about 50 to 65 starts on PET-MAD, where later ones have 112."], "first_starts_that_became_something_else_on_PET-MAD": {"SiCl3* + I*": 54, "SiCl2* + Cl* + I*": 11, "SiCl2I* + Cl*": 10, "SiI* + 3 Cl*": 2}, "adsorption_energy_eV": {"reaction": "SiCl3I(g) → SiCl3I*", "rev-vdW-DF2": -2.61, "r²SCAN+rVV10": -2.59, "optB88-vdW": -2.61, "RPBE": -1.11, "range": "1.50 eV, 67% of their mean size (0.02 eV without RPBE)", "signs": "agree"}, "formation_energy_eV": {"reaction": "3 HCl(g) + SiH4(g) + HI(g) → SiCl3I* + 4 H2(g)", "rev-vdW-DF2": -5.61, "r²SCAN+rVV10": -5.73, "optB88-vdW": -5.7, "RPBE": -3.73, "range": "2.00 eV, 39% of their mean size (0.12 eV without RPBE)", "signs": "agree"}, "desorption": {"about": "Whole, by detailed balance with an ideal gas, assuming that every collision sticks with no barrier, on 15 sites a nm². It may react sooner. The adsorbate's atoms vibrate harmonically on a rigid slab, with imaginary modes and those under 50 cm⁻¹ raised to that, which understates the entropy of what is loosely bound.", "°C": [200, 300, 400], "rev-vdW-DF2_zero_point_change_on_adsorbing_eV": -0.01, "free_energy_of_adsorption_at_10_Pa_eV": {"rev-vdW-DF2": [-1.31, -1.05, -0.79], "r²SCAN+rVV10": [-1.28, -1.02, -0.76], "optB88-vdW": [-1.3, -1.04, -0.79], "RPBE": [0.19, 0.45, 0.71]}, "log10_rate_constant_per_s": {"rev-vdW-DF2": [-10.2, -5.5, -2.3], "r²SCAN+rVV10": [-9.9, -5.3, -2.1], "optB88-vdW": [-10.2, -5.5, -2.3], "RPBE": [5.7, 7.6, 8.9], "range": [15.9, 13.1, 11.2], "range_without_RPBE": [0.3, 0.2, 0.2]}}, "in_rev-vdW-DF2": {"bonded": "Cl to 1 Ti (×2); Si to 2 Ti; I to 1 Ti", "bonds_to_the_slab_Å": {"Cl1–Ti(s)": [2.4], "Si2–Ti(s)": [2.74, 2.74], "Cl3–Ti(s)": [2.4], "I5–Ti(s)": [2.89]}, "own_bonds_Å": {"Cl1–Si2": 2.4, "Si2–Cl3": 2.4, "Si2–Cl4": 2.1, "Si2–I5": 2.62}, "bader_charge_e": -1.21, "bader_charges_e": {"Cl1": -0.63, "Si2": 1.16, "Cl3": -0.63, "Cl4": -0.7, "I5": -0.41}, "work_function_eV": {"clean": 4.54, "with_it": 4.92}, "d_band_centre_of_the_bonded_atoms_when_clean_eV": 0.95, "moment_of_the_cell_μB": {"clean": 2.07, "with_it": 2.93}, "largest_move_of_a_slab_atom_Å": 0.19, "wavenumbers_cm-1": "38 42 62 78 87 103 117 128 140 201 223 255 281 284 481", "poses_and_their_eV_above_it_on_the_structures_mesh": [["Cl to 1 Ti (×2); Si to 2 Ti; I to 1 Ti", 0.0], ["Cl to 1 Ti (×3); Si to 3 Ti", 0.17], ["Cl to 1 Ti (×2); Si to 1 Si and 2 Ti; I to 1 Ti", 0.49]], "structure_Å": "Cl1 0.00 0.00 2.25; Si2 -1.41 -1.94 2.15; Cl3 -2.39 -4.13 2.25; Cl4 -0.48 -2.48 3.95; I5 -3.59 -0.68 2.85; Ti(s) -0.22 -0.76 -0.02; Ti(s) -1.84 -3.56 -0.02; Ti(s) -3.46 -0.76 -0.03"}, "doubts": ["Some of these results are doubtful; see the notes after them."], "notes_on_the_results": {"doubts": ["It has no spin in r²SCAN+rVV10, which would make the slab a stronger magnet. Its energy includes rev-vdW-DF2's change with spin less the clean slab's, of -0.02 eV.", "It had the program's warning on its electronic state: unconfirmed state."]}, "run_times": ["a search for a fragment's poses with the learned potential PET-MAD (95 atoms): 1,441 s on 16 vCPUs (AMD EPYC).", "relaxations with a learned potential, and not DFT (95 atoms): 22 s on one shared H100.", "rev-vdW-DF2 relaxation of a slab, 4 runs (90 to 95 atoms): 360 to 1,105 s each on 16 vCPUs (AMD EPYC, Intel Xeon).", "rev-vdW-DF2 single point on a slab, with a search for lower electronic states, 5 runs (90 to 95 atoms): 38 to 9,352 s each on 16 vCPUs (AMD EPYC, Intel Xeon).", "r²SCAN+rVV10 single point on a slab, with a search for lower electronic states, 2 runs (90 to 95 atoms): 334 to 391 s each on 16 vCPUs (Intel Xeon).", "optB88-vdW single point on a slab, with a search for lower electronic states, 2 runs (90 to 95 atoms): 889 to 2,128 s each on 16 vCPUs (AMD EPYC, Intel Xeon).", "RPBE single point on a slab, with a search for lower electronic states, 2 runs (90 to 95 atoms): 1,175 to 1,676 s each on 16 vCPUs (AMD EPYC, Intel Xeon).", "rev-vdW-DF2 force constants of an adsorbate by finite differences in the DFT code (95 atoms): 903 s on 16 vCPUs (AMD EPYC)."]}